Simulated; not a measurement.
{"step": "SiHCl2* → SiHCl* + Cl*", "face": "Ti₅Si₃(0001)", "about": "Part of a network of reactions for the thermal atomic layer deposition of Ti5Si3 on itself. The slab was cut from the crystal at rev-vdW-DF2's lattice (a = 7.444, c = 5.105 Å), and is 7.7 Å thick, with its lowest 53% of atoms held and Si and Ti outermost. In rev-vdW-DF2 it had the lowest surface energy of 13 endings of 3 low-index faces that aren't polar, each in its smallest cell, at chemical potentials midway between those of the film's equilibria with its two neighbouring solids. It's a magnet in rev-vdW-DF2, with up to 0.3 μB on an atom, and the learned potentials that proposed its structures take no spin. In rev-vdW-DF2's tests of this slab with Cl, CO and an adatom, a finer k-mesh than the energies' moved an energy of adsorption by up to 0.005 eV (0.2%), and more held layers by 0.08 eV (3.8%), where the percentages are of those energies' mean size. The moments lie in the slab's held underside, and the calculated crystal has none. They vary by a few μB a cell with the method and the k-mesh, at little cost in energy. r²SCAN+rVV10 would make the clean slab a stronger magnet, and 10 meV an atom lower than without spin, but that state isn't used.", "method": "Plane-wave PAW DFT in our DFT code. rev-vdW-DF2 made the structures and vibrations, from starts that learned potentials proposed, and r²SCAN+rVV10, optB88-vdW and RPBE are single points on those structures. optB88-vdW is close kin to rev-vdW-DF2, so their agreement shows little, and RPBE has no dispersion, so it binds large fragments too weakly. A star marks what is adsorbed. Each fragment is alone in its cell on a clean face, where a film that grows is crowded and rough. Energies are electronic, with no zero-point energy unless they say so. The slab is Ti54Si36, with its lowest 48 atoms held, in a cell of 1.44 nm² by 25 Å, with a dipole correction. Its k-mesh is 2×2 shifted for structures and 3×3 shifted for energies, which are extrapolated from a Gaussian smearing of 0.2 eV. Each energy had a search for lower electronic states. rev-vdW-DF2's also tested for a magnet, and the other methods have spin only where it found one. Wavenumbers are with the slab held still, so by the reduced mass the stretch of a bond to one of its atoms is too low, by up to about half where that atom is much the lighter. Reactants and products are each at their lowest found, and apart, from runs that aren't among those timed here. Atoms count as bonded within 1.22 times the sum of their covalent radii plus 0.1 Å, and hollows of different stacking aren't told apart.", "search": "The learned potential PET-MAD began 18 scans and 40 guesses with the bonds half made, and refined the lowest, which it also tried at 24 other places. Another learned potential climbed from 32 copies of the lowest tops. DFT tried 4 of the lowest paths, and a lower one may exist. Moves between sites and conformers are taken to be faster than the step. One calculator jumped between all these structures, which is the likely cause of any warning on its trajectory's energy.", "known_errors": ["Against 15 barriers of small molecules on Ru, Rh, Ir and NiAl, derived from measurements (three are those of functionals that match molecular beams, one of them RPBE), the mean absolute error was 0.41 eV (46% of the mean size) in rev-vdW-DF2, 0.50 (55%) in r²SCAN+rVV10, 0.35 (39%) in optB88-vdW and 0.16 (18%) in RPBE. On average rev-vdW-DF2 put the 7 from the gas 0.56 eV (77%) too low, the 5 splittings on the surface 0.29 eV (31%) too low and the 3 recombinations 0.28 eV (22%) too high. In rev-vdW-DF2, 29 differences between them of over 0.2 eV (0.87 on average) were 58% off, and 86% had the right sign. So rev-vdW-DF2 missed our pass mark (0.2 eV and 25%, with differences under 50% off and 85% right in sign). RPBE met it. Trends between faces are barely tested. No measured case had a halogen, a precursor or a large ligand, or was on Mo or a silicide.", "A random 162 steps were searched again on PET-MAD alone, about three times as hard and from another seed. In rev-vdW-DF2 its top was over 0.1 eV lower (about 14% of a typical barrier) in 24, and that much higher in 11. Only 10 of the lower ones were converged saddles that lead to the products, and those were at most 0.5 eV lower.", "As a test of the program alone, VASP made r²SCAN+rVV10 single points on the same structures for 1099 steps of smaller fragments without spin. Its barriers differed from our DFT code's by a mean 0.004 eV (0.6% of their mean size), and by at most 0.03."], "outcome": "In DFT a rough band between a minimum of the reactants and one of the products showed no saddle above both, so the top is the highest minimum on it.", "top_above_the_reactants_eV": {"rev-vdW-DF2": 0.41, "r²SCAN+rVV10": 0.49, "optB88-vdW": 0.35, "RPBE": 0.24, "range": "0.25 eV, 67% of their mean size (0.14 eV without RPBE)"}, "reaction_energy_eV": {"rev-vdW-DF2": -1.31, "r²SCAN+rVV10": -1.31, "optB88-vdW": -1.31, "RPBE": -1.1, "range": "0.21 eV, 17% of their mean size (0.00 eV without RPBE)", "signs": "agree"}, "rates": {"about": "By transition-state theory, at kT/h over the highest in free energy of the top and the two sides, with no tunnelling, diffusion or count of equivalent paths. Where two fragments meet, a constant is per site, and is to be multiplied by both coverages. The adsorbate's atoms vibrate harmonically on a rigid slab, with imaginary modes and those under 50 cm⁻¹ raised to that, which understates the entropy of what is loosely bound.", "°C": [200, 300, 400], "forward": {"rev-vdW-DF2_zero_point_change_to_the_top_eV": -0.01, "rev-vdW-DF2_prefactor_over_the_top_at_300_°C_per_s": "9.8e+13", "log10_rate_constant_per_s": {"rev-vdW-DF2": [9.6, 10.4, 11.0], "r²SCAN+rVV10": [8.7, 9.7, 10.5], "optB88-vdW": [10.2, 10.9, 11.5], "RPBE": [11.4, 11.9, 12.3], "range": [2.7, 2.2, 1.8], "range_without_RPBE": [1.5, 1.2, 1.0]}}, "backward": {"rev-vdW-DF2_zero_point_change_to_the_top_eV": 0.0, "rev-vdW-DF2_prefactor_over_the_top_at_300_°C_per_s": "1.9e+14", "log10_rate_constant_per_s": {"rev-vdW-DF2": [-4.2, -0.9, 1.4], "r²SCAN+rVV10": [-5.0, -1.5, 0.9], "optB88-vdW": [-3.6, -0.4, 1.9], "RPBE": [-0.2, 2.4, 4.3], "range": [4.8, 3.9, 3.4], "range_without_RPBE": [1.4, 1.1, 1.0]}}}, "in_rev-vdW-DF2": {"apart": {"SiHCl2*": "Cl to 1 Ti (×2); Si to 3 Ti", "Cl*": "Cl to 3 Ti", "SiHCl*": "Si to 3 Ti; H to 1 Ti; Cl to 1 Ti"}, "along_the_path": {"before": {"eV_against_the_top_on_the_structures_mesh": -0.41, "parting_Si2–Cl4_Å": 2.15, "bonded": "Cl to 1 Ti (×2); Si to 3 Ti"}, "top": {"eV_against_the_top_on_the_structures_mesh": 0.0, "parting_Si2–Cl4_Å": 3.02, "bonded": "Si to 1 Si and 3 Ti; H to 1 Ti; Cl to 1 Ti"}, "after": {"eV_against_the_top_on_the_structures_mesh": 0.0, "parting_Si2–Cl4_Å": 3.02, "bonded": "Si to 1 Si and 3 Ti; H to 1 Ti; Cl to 1 Ti"}}, "at_the_top": {"bonds_to_the_slab_Å": {"Si2–Ti(s)": [2.48, 2.52, 2.9], "Si2–Si(s)": [2.72], "H3–Ti(s)": [1.9], "Cl4–Ti(s)": [2.27]}, "own_bonds_Å": {"Cl1–Si2": 2.07, "Si2–H3": 1.59}, "bader_charge_e": -1.11, "bader_charges_e": {"Cl1": -0.72, "Si2": 0.83, "H3": -0.64, "Cl4": -0.58}, "work_function_eV": {"clean": 4.54, "with_it": 5.0}, "d_band_centre_of_the_bonded_atoms_when_clean_eV": 0.95, "moment_of_the_cell_μB": {"clean": 2.07, "with_it": 2.87}, "largest_move_of_a_slab_atom_Å": 0.39, "wavenumbers_cm-1": "51 55 73 88 121 190 237 290 484 534 1285 1615", "structure_Å": "Cl1 0.00 0.00 3.64; Si2 0.13 0.51 1.64; H3 -0.88 1.74 1.70; Cl4 2.59 2.10 2.41; Ti(s) 0.76 -0.98 -0.23; Ti(s) -0.91 1.88 -0.20; Ti(s) 2.30 1.77 0.18; Si(s) -1.76 -0.57 0.02"}}, "notes": ["Another path has a saddle in rev-vdW-DF2, at +0.11 eV from this top."], "doubts": ["Some of these results are doubtful; see the notes after them."], "notes_on_the_results": {"doubts": ["SiHCl2* has no spin in r²SCAN+rVV10, which would make the slab a stronger magnet. Its energy includes rev-vdW-DF2's change with spin less the clean slab's, of -0.01 eV.", "SiHCl2* had the program's warning on its electronic state: unconfirmed state.", "Cl* has no spin in r²SCAN+rVV10, which would make the slab a stronger magnet. Its energy includes rev-vdW-DF2's change with spin less the clean slab's, of -0.03 eV.", "Cl* had the program's warning on its electronic state: unconfirmed state.", "SiHCl* has no spin in r²SCAN+rVV10, which would make the slab a stronger magnet. Its energy includes rev-vdW-DF2's change with spin less the clean slab's, of -0.01 eV.", "SiHCl* had the program's warning on its electronic state: unconfirmed state.", "The top has no spin in r²SCAN+rVV10, which would make the slab a stronger magnet. Its energy includes rev-vdW-DF2's change with spin less the clean slab's, of -0.02 eV.", "The top had the program's warning on its electronic state: unconfirmed state."]}, "run_times": ["a search for a fragment's poses with the learned potential PET-MAD (94 atoms): 743 s on 16 vCPUs (Intel Xeon).", "a search for a step's saddles with the learned potential PET-MAD (94 atoms): 770 s on 16 vCPUs (AMD EPYC).", "rev-vdW-DF2 search for a saddle and its ends in our DFT code, with the learned potential PET-MAD choosing the steps, 2 runs (94 atoms): 1,819 to 9,602 s each on 16 vCPUs (AMD EPYC).", "rev-vdW-DF2 relaxation of a slab in our DFT code (90 atoms): 360 s on 16 vCPUs (AMD EPYC).", "rev-vdW-DF2 single point on a slab in our DFT code, with a search for lower electronic states, 5 runs (90 to 94 atoms): 38 to 9,352 s each on 16 vCPUs (AMD EPYC, Intel Xeon).", "r²SCAN+rVV10 single point on a slab in our DFT code, with a search for lower electronic states, 2 runs (90 to 94 atoms): 334 to 605 s each on 16 vCPUs (Intel Xeon).", "optB88-vdW single point on a slab in our DFT code, with a search for lower electronic states, 2 runs (90 to 94 atoms): 889 to 1,592 s each on 16 vCPUs (AMD EPYC).", "RPBE single point on a slab in our DFT code, with a search for lower electronic states, 2 runs (90 to 94 atoms): 1,048 to 1,175 s each on 16 vCPUs (AMD EPYC).", "searches for saddles and their ends with a learned potential, and not DFT (94 atoms): 26 s on one shared H100.", "rev-vdW-DF2 force constants of an adsorbate by finite differences in our DFT code (94 atoms): 2,590 s on 16 vCPUs (Intel Xeon)."]}